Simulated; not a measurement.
{"material": "amorphous Ca₀.₆Al₀.₄O₁.₂ on monolayer MoTe₂", "family": "amorphous insulators on monolayer channels", "design": {"channel": "MoTe2", "host": "Ca", "guest": "Al", "share": 0.4, "nitrogen": 0}, "what": "one periodic stack of amorphous Ca₀.₆Al₀.₄O₁.₂ and monolayer MoTe₂, with two interfaces", "formula": "Al30Ca45Mo12H8O94Te24", "method": "A stack is periodic, with one perfect trigonal prismatic sheet of 12 formula units between the two faces of a film of the insulator. The film was melted and quenched alone by the learned potential PET-MAD, with every mass set to 25 u, and four hydrogens on each face, which extra anions balance (two H₂O in an oxide). Restraints kept it within 21 Å, the anions apart, and each hydrogen on an anion near its face. That potential, with D3's dispersion, laid the sheet on the film and set the stack's height. Then r²SCAN+rVV10 relaxed its atoms for up to about eight steps at Γ, and r²SCAN at one other k-point lined up the sheet and the film's middle by the potentials at their atoms. The insulator's edges are medians over 6 cells of the glass alone, which PET-MAD quenched and r²SCAN relaxed. They are from PBE0 with 1/ε∞ of exact exchange, in one snapshot of PET-MAD's zero-point and 300 K vibrations. The sheet is cut from the 2H crystal, as r²SCAN+rVV10 relaxes that. Its edges are the free sheet's in HSE06, each moved as spin–orbit coupling moves r²SCAN's. The code is our DFT code, but for the crystal, the spin–orbit shifts and the glass's ε∞, which are VASP's.", "check_against_measurements": {"summary": "This method failed its check, against 20 barriers for holes by photoemission on MoS₂ and WS₂ of one or more layers. A change of insulator was 1.31 eV off (root mean square), where 0.5 was allowed and predicting no change gives 1.28. The values were 1.0 eV off, and the worst, one each of TiO₂ and ZnO, 2.5 eV. Three changes of channel on silica were 0.95 eV off, against 0.57. Six conduction edges by internal photoemission were from 0.4 eV too low to 1.4 eV too high. These figures are from before hydrogen was tethered to the anions in the melt. The channel's gap, which the barrier for electrons subtracts, is unchecked, as are the density, the permittivity and the bonds.", "properties": {}}, "caveats": ["The barriers rest on the dipoles of the film's faces, which the potential and the assumed amount of hydrogen set, and the standard errors leave that out. The potential feels no long-range field, and nothing keeps a film unpolarised. So a stack's barriers are for the film's middle, between faces whose own can differ by 2 eV. An insulator that is grown on a sheet may meet it quite differently, and its screening of the sheet's gap isn't included.", "A stack has a gap if r²SCAN gives it over 0.3 eV at its one k-point. The others are averaged in, and the mean is unsound if they are the majority.", "By our own rule, a cell is partly crystallised if its cations' strongest Bragg peak is over half a perfect crystal's. Glassy ones have 0.15 to 0.4 of it, and some lie between.", "The hybrid's gaps of these glasses can miss those of real films by about 2 eV either way. Silica's is 9.9 eV against a measured 8.9 (Afanas'ev and Stesmans, 2000).", "The quick quench leaves defects in some films, such as molecules of water, or silicon with under four anions."], "this_stack": {"electron_barrier_ev": 2.822, "hole_barrier_ev": 1.795, "r2scan_gap_at_one_k_point_ev": 1.251}, "mean_of_all_stacks": {"electron_barrier_ev": 2.699, "hole_barrier_ev": 1.922, "percent_with_a_gap": 100.0}, "partly_crystallised": false, "strongest_bragg_peak_of_the_cations": 0.148, "closest_pair_across_without_hydrogen": {"atoms": "Te–O", "angstrom": 2.64}, "hydrogens_on_no_anion": 0, "oxygens_with_two_or_more_hydrogens": 0, "quench_ps": 15.0, "structure_from_learned_potential": {"lattice_angstrom": [[12.271, 0.0, 0.0], [-6.135, 10.627, 0.0], [0.0, 0.0, 26.816]], "sites_fractional": [["Mo", 0.1398, 0.6844, 0.0463], ["Te", 0.8068, 0.3505, 0.9785], ["Te", 0.8065, 0.3513, 0.1135], ["Mo", 0.3046, 0.019, 0.0485], ["Te", 0.9724, 0.685, 0.9797], ["Te", 0.9711, 0.6844, 0.1117], ["Mo", 0.1413, 0.1849, 0.0472], ["Te", 0.8053, 0.8501, 0.9788], ["Te", 0.8067, 0.8528, 0.1137], ["Mo", 0.306, 0.5191, 0.0473], ["Te", 0.9754, 0.1854, 0.9799], ["Te", 0.9725, 0.1851, 0.1124], ["Mo", 0.4722, 0.8507, 0.0462], ["Te", 0.1406, 0.518, 0.9797], ["Te", 0.1385, 0.5184, 0.1142], ["Mo", 0.4733, 0.3527, 0.0469], ["Te", 0.1409, 0.0192, 0.9797], ["Te", 0.1372, 0.0169, 0.1146], ["Mo", 0.6412, 0.6852, 0.0472], ["Te", 0.3066, 0.3527, 0.98], ["Te", 0.3067, 0.3529, 0.1141], ["Mo", 0.8067, 0.0171, 0.0458], ["Te", 0.4738, 0.6841, 0.9805], ["Te", 0.4738, 0.6861, 0.1137], ["Mo", 0.6408, 0.1858, 0.0459], ["Te", 0.3062, 0.855, 0.9814], ["Te", 0.3057, 0.8494, 0.1136], ["Mo", 0.8045, 0.5158, 0.0458], ["Te", 0.4708, 0.1835, 0.9808], ["Te", 0.4749, 0.186, 0.1137], ["Mo", 0.9727, 0.8534, 0.0462], ["Te", 0.6389, 0.5191, 0.9793], ["Te", 0.6406, 0.5179, 0.1136], ["Mo", 0.9731, 0.3523, 0.0467], ["Te", 0.6393, 0.0171, 0.9789], ["Te", 0.6391, 0.0181, 0.1111], ["O", 0.2233, 0.9789, 0.518], ["Ca", 0.6745, 0.2944, 0.5113], ["Al", 0.8961, 0.1895, 0.5304], ["Ca", 0.6349, 0.5798, 0.4727], ["Ca", 0.6361, 0.0041, 0.288], ["Ca", 0.051, 0.1041, 0.4404], ["O", 0.2578, 0.2509, 0.4633], ["O", 0.8108, 0.3305, 0.3875], ["O", 0.0854, 0.3565, 0.223], ["Al", 0.7815, 0.276, 0.324], ["Ca", 0.1582, 0.9292, 0.7888], ["Ca", 0.3054, 0.1925, 0.2177], ["O", 0.4238, 0.892, 0.3174], ["Al", 0.7887, 0.2052, 0.4284], ["O", 0.735, 0.2269, 0.7623], ["Al", 0.3268, 0.5597, 0.8072], ["Ca", 0.1666, 0.6359, 0.7415], ["O", 0.2301, 0.8519, 0.7247], ["Al", 0.9101, 0.5468, 0.7981], ["O", 0.7602, 0.0069, 0.2205], ["Al", 0.2068, 0.1734, 0.656], ["O", 0.5434, 0.337, 0.8627], ["O", 0.8985, 0.2812, 0.4766], ["Ca", 0.6029, 0.2911, 0.3936], ["O", 0.581, 0.6068, 0.7318], ["O", 0.882, 0.6614, 0.4431], ["O", 0.691, 0.6955, 0.8444], ["Al", 0.9938, 0.4463, 0.4776], ["Ca", 0.2546, 0.3418, 0.5347], ["Ca", 0.8058, 0.905, 0.5209], ["O", 0.1246, 0.8794, 0.6039], ["Al", 0.5874, 0.1004, 0.7768], ["Ca", 0.5485, 0.9714, 0.5201], ["O", 0.8752, 0.9025, 0.4464], ["Ca", 0.6614, 0.6479, 0.3364], ["Ca", 0.2195, 0.3966, 0.2853], ["Ca", 0.012, 0.4732, 0.2474], ["Ca", 0.4316, 0.0876, 0.2891], ["O", 0.5722, 0.1042, 0.8415], ["O", 0.363, 0.4515, 0.8355], ["Al", 0.2421, 0.9772, 0.4548], ["O", 0.5359, 0.3353, 0.6783], ["Ca", 0.3431, 0.4448, 0.412], ["O", 0.8457, 0.7648, 0.705], ["O", 0.4018, 0.3252, 0.7592], ["Ca", 0.3927, 0.1191, 0.856], ["Ca", 0.2277, 0.6991, 0.4505], ["O", 0.6511, 0.8341, 0.3186], ["Ca", 0.7624, 0.8369, 0.2487], ["O", 0.891, 0.4845, 0.5115], ["Ca", 0.4939, 0.7505, 0.7331], ["Al", 0.6893, 0.7045, 0.6882], ["O", 0.8431, 0.1125, 0.4012], ["Al", 0.1566, 0.8797, 0.3684], ["O", 0.0417, 0.525, 0.4179], ["O", 0.9773, 0.2684, 0.7215], ["O", 0.3208, 0.7221, 0.9036], ["Ca", 0.7118, 0.8886, 0.4028], ["Ca", 0.1386, 0.6953, 0.866], ["O", 0.2647, 0.8753, 0.4128], ["Al", 0.8691, 0.3236, 0.7241], ["O", 0.9066, 0.2876, 0.5798], ["O", 0.2367, 0.1551, 0.8323], ["O", 0.5695, 0.1512, 0.5649], ["O", 0.9599, 0.4712, 0.7552], ["O", 0.6362, 0.4526, 0.3406], ["O", 0.5048, 0.838, 0.4291], ["O", 0.2852, 0.5889, 0.4007], ["O", 0.8082, 0.6643, 0.5361], ["O", 0.1368, 0.4782, 0.504], ["Al", 0.1903, 0.8398, 0.5552], ["Ca", 0.7349, 0.4785, 0.6916], ["Ca", 0.7142, 0.3214, 0.8433], ["Al", 0.3904, 0.9637, 0.7192], ["O", 0.4092, 0.3025, 0.382], ["O", 0.9687, 0.9541, 0.2638], ["O", 0.867, 0.7595, 0.357], ["O", 0.5023, 0.9403, 0.7565], ["O", 0.0278, 0.0962, 0.3542], ["O", 0.293, 0.0014, 0.225], ["O", 0.4557, 0.1165, 0.7531], ["O", 0.4539, 0.712, 0.8126], ["Ca", 0.9969, 0.23, 0.6391], ["Al", 0.7932, 0.6864, 0.6003], ["O", 0.1653, 0.6268, 0.5904], ["O", 0.3074, 0.5275, 0.5913], ["O", 0.3482, 0.8844, 0.572], ["Ca", 0.4461, 0.7164, 0.3495], ["O", 0.8676, 0.1998, 0.3053], ["O", 0.757, 0.5103, 0.7827], ["Al", 0.2892, 0.3043, 0.8046], ["O", 0.3585, 0.7283, 0.6631], ["O", 0.0908, 0.726, 0.5105], ["O", 0.5522, 0.3574, 0.4683], ["O", 0.1479, 0.2999, 0.7849], ["O", 0.189, 0.5698, 0.8197], ["O", 0.6401, 0.6127, 0.6311], ["Al", 0.7123, 0.9128, 0.6283], ["O", 0.8154, 0.3535, 0.6681], ["Ca", 0.4328, 0.4512, 0.6864], ["O", 0.5539, 0.6525, 0.4097], ["Al", 0.4696, 0.3811, 0.326], ["O", 0.4242, 0.5274, 0.4922], ["O", 0.2126, 0.311, 0.6783], ["O", 0.0936, 0.3417, 0.3669], ["O", 0.5874, 0.1208, 0.2337], ["O", 0.0784, 0.7335, 0.3403], ["Ca", 0.6955, 0.1661, 0.6272], ["Ca", 0.8959, 0.9861, 0.7101], ["Ca", 0.4432, 0.8745, 0.8448], ["O", 0.4605, 0.9977, 0.6598], ["O", 0.3696, 0.7086, 0.5096], ["Ca", 0.9525, 0.4857, 0.6054], ["O", 0.1241, 0.4809, 0.6764], ["Ca", 0.2313, 0.7623, 0.2857], ["Ca", 0.034, 0.1104, 0.8292], ["O", 0.9804, 0.9531, 0.7803], ["Al", 0.0938, 0.0552, 0.3044], ["Al", 0.1367, 0.502, 0.3722], ["O", 0.6722, 0.8375, 0.687], ["O", 0.0176, 0.7096, 0.7979], ["Al", 0.9599, 0.1916, 0.3547], ["O", 0.8353, 0.4171, 0.2913], ["O", 0.7997, 0.8423, 0.6003], ["O", 0.0661, 0.6816, 0.2315], ["Ca", 0.8452, 0.7472, 0.79], ["O", 0.6353, 0.1448, 0.4493], ["Al", 0.2411, 0.5857, 0.6373], ["Ca", 0.5155, 0.6642, 0.5701], ["Al", 0.4292, 0.2263, 0.7198], ["O", 0.8806, 0.6261, 0.6307], ["O", 0.6203, 0.7584, 0.5018], ["Al", 0.1532, 0.3748, 0.7233], ["O", 0.9104, 0.1859, 0.8584], ["O", 0.2749, 0.9061, 0.8468], ["Al", 0.3957, 0.2544, 0.4453], ["O", 0.2956, 0.1182, 0.6862], ["O", 0.4205, 0.4935, 0.3208], ["O", 0.752, 0.6498, 0.2583], ["Ca", 0.9718, 0.1546, 0.2355], ["Al", 0.9242, 0.8099, 0.4166], ["Ca", 0.6817, 0.4433, 0.2582], ["O", 0.1655, 0.5559, 0.3092], ["O", 0.6192, 0.1607, 0.3342], ["Ca", 0.9582, 0.7659, 0.2797], ["Ca", 0.8973, 0.5582, 0.371], ["Al", 0.4259, 0.8642, 0.6235], ["Ca", 0.5669, 0.505, 0.807], ["Al", 0.9241, 0.6422, 0.504], ["O", 0.7526, 0.0508, 0.527], ["O", 0.5654, 0.8708, 0.5989], ["O", 0.4605, 0.2938, 0.2719], ["O", 0.0464, 0.062, 0.652], ["Ca", 0.4776, 0.9901, 0.3969], ["O", 0.013, 0.1434, 0.5267], ["Al", 0.2452, 0.5894, 0.5439], ["O", 0.2605, 0.2015, 0.5928], ["O", 0.2993, 0.5264, 0.7408], ["O", 0.3837, 0.108, 0.4367], ["O", 0.9168, 0.4775, 0.8547], ["O", 0.1694, 0.194, 0.268], ["Ca", 0.0192, 0.3777, 0.8242], ["Ca", 0.0383, 0.8087, 0.6738], ["Ca", 0.0838, 0.0227, 0.5705], ["Ca", 0.3823, 0.0948, 0.6004], ["Al", 0.4815, 0.695, 0.4642], ["O", 0.1925, 0.992, 0.3219], ["O", 0.0939, 0.9274, 0.4203], ["O", 0.8033, 0.0662, 0.6473], ["H", 0.5721, 0.112, 0.1985], ["H", 0.3241, 0.9794, 0.1961], ["H", 0.0759, 0.7129, 0.198], ["H", 0.721, 0.0377, 0.1978], ["H", 0.6304, 0.724, 0.8451], ["H", 0.5279, 0.3726, 0.892], ["H", 0.3316, 0.6537, 0.8921], ["H", 0.8321, 0.1368, 0.8751]]}, "structure_after_r2scan": {"lattice_angstrom": [[12.271, 0.0, 0.0], [-6.135, 10.627, 0.0], [0.0, 0.0, 26.816]], "sites_fractional": [["Mo", 0.1359, 0.683, 0.0446], ["Te", 0.7897, 0.3487, 0.975], ["Te", 0.7888, 0.3493, 0.1149], ["Mo", 0.2743, 0.0047, 0.0474], ["Te", 0.9561, 0.6845, 0.9827], ["Te", 0.9548, 0.683, 0.1059], ["Mo", 0.1371, 0.1843, 0.046], ["Te", 0.7897, 0.8494, 0.9749], ["Te", 0.7904, 0.8507, 0.1152], ["Mo", 0.2763, 0.5043, 0.0458], ["Te", 0.9576, 0.1831, 0.9837], ["Te", 0.955, 0.1823, 0.107], ["Mo", 0.4557, 0.8624, 0.0449], ["Te", 0.1228, 0.5158, 0.9758], ["Te", 0.1218, 0.517, 0.1153], ["Mo", 0.457, 0.3655, 0.0447], ["Te", 0.1241, 0.0182, 0.9762], ["Te", 0.1202, 0.0168, 0.1162], ["Mo", 0.6393, 0.6834, 0.046], ["Te", 0.2889, 0.3511, 0.9755], ["Te", 0.2905, 0.3524, 0.1148], ["Mo", 0.7761, 0.0017, 0.0449], ["Te", 0.459, 0.6837, 0.9838], ["Te", 0.4578, 0.6842, 0.1072], ["Mo", 0.6364, 0.1832, 0.0447], ["Te", 0.2893, 0.8543, 0.9772], ["Te", 0.2891, 0.8476, 0.1145], ["Mo", 0.775, 0.5015, 0.0444], ["Te", 0.4536, 0.1817, 0.9842], ["Te", 0.4577, 0.1862, 0.1069], ["Mo", 0.9561, 0.8653, 0.0452], ["Te", 0.6237, 0.5187, 0.9751], ["Te", 0.6241, 0.5158, 0.115], ["Mo", 0.9556, 0.3628, 0.0456], ["Te", 0.6221, 0.0148, 0.9749], ["Te", 0.6222, 0.0156, 0.113], ["O", 0.2307, 0.9813, 0.518], ["Ca", 0.6751, 0.2946, 0.5113], ["Al", 0.9006, 0.1894, 0.5299], ["Ca", 0.6418, 0.582, 0.473], ["Ca", 0.6355, 0.0018, 0.2885], ["Ca", 0.0555, 0.1083, 0.4402], ["O", 0.2627, 0.2533, 0.4637], ["O", 0.8146, 0.3322, 0.3862], ["O", 0.0893, 0.3583, 0.2213], ["Al", 0.7837, 0.2767, 0.323], ["Ca", 0.1619, 0.9294, 0.7877], ["Ca", 0.312, 0.207, 0.2171], ["O", 0.4242, 0.8906, 0.3174], ["Al", 0.7927, 0.2081, 0.428], ["O", 0.7404, 0.229, 0.7642], ["Al", 0.3302, 0.5583, 0.8093], ["Ca", 0.172, 0.6357, 0.7419], ["O", 0.2358, 0.8499, 0.7254], ["Al", 0.9137, 0.5468, 0.7981], ["O", 0.7605, 0.0089, 0.2189], ["Al", 0.2124, 0.1746, 0.6568], ["O", 0.5459, 0.3355, 0.8641], ["O", 0.905, 0.2813, 0.4758], ["Ca", 0.6062, 0.2928, 0.3931], ["O", 0.5865, 0.6056, 0.7335], ["O", 0.8866, 0.6636, 0.444], ["O", 0.695, 0.6959, 0.8456], ["Al", 0.9992, 0.4464, 0.4785], ["Ca", 0.2632, 0.3456, 0.5354], ["Ca", 0.813, 0.9079, 0.5225], ["O", 0.123, 0.8773, 0.6033], ["Al", 0.5927, 0.1007, 0.7781], ["Ca", 0.5514, 0.9696, 0.5205], ["O", 0.8803, 0.9052, 0.4473], ["Ca", 0.6679, 0.6526, 0.3371], ["Ca", 0.2201, 0.3978, 0.287], ["Ca", 0.012, 0.4721, 0.2471], ["Ca", 0.4334, 0.0883, 0.2873], ["O", 0.5772, 0.1041, 0.8428], ["O", 0.3675, 0.4502, 0.8376], ["Al", 0.2477, 0.9802, 0.4547], ["O", 0.5374, 0.331, 0.6793], ["Ca", 0.3508, 0.4493, 0.413], ["O", 0.8507, 0.7627, 0.7053], ["O", 0.407, 0.3246, 0.7609], ["Ca", 0.3963, 0.1187, 0.8548], ["Ca", 0.233, 0.7006, 0.4504], ["O", 0.6546, 0.8362, 0.3193], ["Ca", 0.7655, 0.8415, 0.249], ["O", 0.8953, 0.4837, 0.5119], ["Ca", 0.4976, 0.7473, 0.735], ["Al", 0.6937, 0.702, 0.6892], ["O", 0.8418, 0.112, 0.3999], ["Al", 0.1604, 0.881, 0.3686], ["O", 0.0446, 0.5253, 0.4189], ["O", 0.9825, 0.2685, 0.7228], ["O", 0.3218, 0.7257, 0.9053], ["Ca", 0.716, 0.8911, 0.4044], ["Ca", 0.1391, 0.6941, 0.8652], ["O", 0.2694, 0.8773, 0.4127], ["Al", 0.8733, 0.3224, 0.7245], ["O", 0.9111, 0.2858, 0.5798], ["O", 0.2392, 0.1546, 0.8334], ["O", 0.5739, 0.1508, 0.565], ["O", 0.9636, 0.4713, 0.7552], ["O", 0.6406, 0.4567, 0.3404], ["O", 0.5083, 0.8397, 0.4296], ["O", 0.2869, 0.5882, 0.3998], ["O", 0.8117, 0.6618, 0.537], ["O", 0.1427, 0.4785, 0.5047], ["Al", 0.1946, 0.8423, 0.5554], ["Ca", 0.7372, 0.4738, 0.6918], ["Ca", 0.7171, 0.3247, 0.8433], ["Al", 0.3961, 0.962, 0.7205], ["O", 0.4132, 0.3055, 0.3815], ["O", 0.9718, 0.9576, 0.2622], ["O", 0.8727, 0.7623, 0.3579], ["O", 0.5082, 0.94, 0.7579], ["O", 0.0276, 0.094, 0.3535], ["O", 0.2998, 0.0208, 0.2214], ["O", 0.4591, 0.1147, 0.7547], ["O", 0.4572, 0.7109, 0.8153], ["Ca", 0.0012, 0.229, 0.6399], ["Al", 0.7964, 0.6827, 0.6012], ["O", 0.1691, 0.6239, 0.5914], ["O", 0.3152, 0.5301, 0.5918], ["O", 0.3506, 0.8844, 0.5738], ["Ca", 0.4514, 0.7174, 0.3507], ["O", 0.8716, 0.2021, 0.3039], ["O", 0.7597, 0.5086, 0.7836], ["Al", 0.2932, 0.304, 0.8059], ["O", 0.3626, 0.728, 0.6646], ["O", 0.0957, 0.7264, 0.5111], ["O", 0.5559, 0.3602, 0.4676], ["O", 0.1532, 0.3015, 0.786], ["O", 0.1924, 0.5686, 0.8214], ["O", 0.6439, 0.6072, 0.6329], ["Al", 0.7138, 0.9093, 0.6297], ["O", 0.8188, 0.3495, 0.6683], ["Ca", 0.4392, 0.4504, 0.687], ["O", 0.5583, 0.6551, 0.41], ["Al", 0.4741, 0.385, 0.3258], ["O", 0.4313, 0.5308, 0.4927], ["O", 0.2201, 0.3128, 0.6794], ["O", 0.0943, 0.3389, 0.3676], ["O", 0.5829, 0.1062, 0.2312], ["O", 0.082, 0.7335, 0.3414], ["Ca", 0.7049, 0.1646, 0.6251], ["Ca", 0.9018, 0.9821, 0.7087], ["Ca", 0.4472, 0.8753, 0.8452], ["O", 0.4659, 0.998, 0.6611], ["O", 0.3744, 0.7106, 0.5099], ["Ca", 0.9563, 0.483, 0.6054], ["O", 0.1297, 0.4806, 0.6777], ["Ca", 0.2307, 0.7537, 0.2881], ["Ca", 0.0363, 0.1101, 0.828], ["O", 0.9847, 0.9517, 0.7803], ["Al", 0.0961, 0.0569, 0.3035], ["Al", 0.1365, 0.4988, 0.3733], ["O", 0.6748, 0.8341, 0.6883], ["O", 0.021, 0.7093, 0.7974], ["Al", 0.9604, 0.19, 0.354], ["O", 0.8345, 0.4154, 0.2891], ["O", 0.7968, 0.8355, 0.6014], ["O", 0.0695, 0.6823, 0.2316], ["Ca", 0.848, 0.7462, 0.7903], ["O", 0.6395, 0.1495, 0.4486], ["Al", 0.2463, 0.5849, 0.6382], ["Ca", 0.5235, 0.6649, 0.5705], ["Al", 0.4313, 0.2237, 0.7214], ["O", 0.8837, 0.6214, 0.6312], ["O", 0.6272, 0.7626, 0.5023], ["Al", 0.1589, 0.376, 0.724], ["O", 0.9109, 0.1818, 0.8576], ["O", 0.2779, 0.9056, 0.8464], ["Al", 0.3997, 0.2562, 0.4448], ["O", 0.2959, 0.1158, 0.6888], ["O", 0.4233, 0.4961, 0.3204], ["O", 0.7581, 0.6566, 0.2584], ["Ca", 0.9738, 0.1559, 0.234], ["Al", 0.9295, 0.8128, 0.4176], ["Ca", 0.6862, 0.4503, 0.2585], ["O", 0.1601, 0.5494, 0.3098], ["O", 0.6212, 0.161, 0.3328], ["Ca", 0.9641, 0.7712, 0.2804], ["Ca", 0.9014, 0.5606, 0.3723], ["Al", 0.4292, 0.8636, 0.6248], ["Ca", 0.5711, 0.5047, 0.8077], ["Al", 0.9288, 0.6418, 0.5048], ["O", 0.7563, 0.0519, 0.5266], ["O", 0.5684, 0.8702, 0.6], ["O", 0.4667, 0.2988, 0.2714], ["O", 0.0521, 0.0655, 0.6509], ["Ca", 0.4823, 0.9925, 0.3969], ["O", 0.0168, 0.1424, 0.5263], ["Al", 0.2509, 0.591, 0.5445], ["O", 0.2702, 0.205, 0.5942], ["O", 0.3051, 0.5272, 0.7427], ["O", 0.3884, 0.1105, 0.4354], ["O", 0.9214, 0.479, 0.8549], ["O", 0.1723, 0.1971, 0.268], ["Ca", 0.0203, 0.3756, 0.8236], ["Ca", 0.0425, 0.8021, 0.6734], ["Ca", 0.0951, 0.0286, 0.5698], ["Ca", 0.3918, 0.0978, 0.6028], ["Al", 0.488, 0.6982, 0.4654], ["O", 0.1914, 0.9899, 0.3211], ["O", 0.0989, 0.93, 0.4205], ["O", 0.8085, 0.0631, 0.6476], ["H", 0.5484, 0.093, 0.1981], ["H", 0.3146, 0.9802, 0.1938], ["H", 0.0724, 0.7098, 0.1977], ["H", 0.7193, 0.05, 0.2035], ["H", 0.6319, 0.7212, 0.8469], ["H", 0.5161, 0.3693, 0.8896], ["H", 0.3359, 0.6593, 0.8936], ["H", 0.8221, 0.1335, 0.8643]]}, "definitions": "The barrier for holes is the channel's valence edge less the insulator's, and that for electrons is the insulator's conduction edge less the channel's. By our own rule, the glass's valence edge passes over one filled level for every 20 anions, which in oxides usually puts it 0.2 to 0.7 eV under the highest, and with nitrogen can put it further. Its conduction edge passes over up to as many empty levels that are spread over fewer than ten atoms.", "run_times": ["r²SCAN and HSE06 on the channel in our DFT code, 2 runs (3 to 12 atoms): 17 to 235 s each on 16 vCPUs (AMD EPYC, Intel Xeon).", "melt, quench and vibrations of the glass with PET-MAD, 6 runs (121 atoms): 2,445 to 3,901 s each on 4 vCPUs (AMD EPYC).", "r²SCAN relaxation of the glass in our DFT code, 6 runs (121 atoms): 90 to 848 s each on 16 vCPUs (AMD EPYC).", "levels of the glass in our DFT code, once with HSE06 and twice with dielectric-dependent PBE0, 6 runs (121 atoms): 281 to 535 s each on 16 vCPUs (AMD EPYC, Intel Xeon).", "melt and quench of the film with PET-MAD, 16 runs (177 atoms): 2,945 to 3,987 s each on 4 vCPUs (AMD EPYC).", "relaxation of the sheet on the film with PET-MAD and D3, 16 runs (213 atoms): 524 to 851 s each on 4 vCPUs (AMD EPYC, Intel Xeon).", "r²SCAN+rVV10 relaxation of the stack in our DFT code, 15 runs (213 atoms): 108 to 261 s each on 16 vCPUs (AMD EPYC, Intel Xeon).", "r²SCAN+rVV10 relaxation of the stack in our DFT code, with no result as it stopped with an error, 2 runs: 230 to 314 s each on 16 vCPUs (AMD EPYC)."]}